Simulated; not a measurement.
{"series": "Guests making the same hops into vacancies of amorphous W₆₄B₂₀N₁₆, in which only the guest changes", "guest": "Na", "host": "amorphous W₆₄B₂₀N₁₆", "what": "One Na atom on a site of W, hopping into a vacancy of that site's element beside it. A real glass needn't diffuse by vacancies, which can close up, above all when it's warm.", "method": "Plane-wave PAW DFT in our DFT code, in neutral cells at the host's own lattice, with a Gaussian smearing of 0.1 eV and no vibrational terms. r²SCAN relaxed the atoms to about 0.025 eV/Å, and ran climbing-image elastic bands to 0.06, at the one k-point (¼, ¼, ¼) and without the program's default test that a top has only one unstable direction. Its energies are single points with a search for lower electronic states, on a shifted 2×2×2 mesh, with a smooth cutoff centred on 510 eV, and are extrapolated to no smearing. PBEsol and RPBE have the same structures, scaled to the host's volume in that functional, with no relaxation or search of their own, so a very low barrier can come out negative. They start from r²SCAN's state, or for a foreign guest from V to Ni afresh, with a moment on it.", "search": "The learned potential PET-MAD-S 1.6 tried 24 random vacancies, each with up to three of its nearest like atoms. 24 stayed open at both ends of a hop with a barrier, and each took its easiest such hop. r²SCAN ran 12 of them for the host's own atom, and these are among those that it confirmed. So they aren't a fair sample of all its sites, and probably favour that atom over a guest. A guest starts from that atom's band. The potential also relaxed three bowed paths for it, and r²SCAN ran the lowest that went another way, if that was about as low. Other neighbours' hops, and the vacancy's way back round the guest, weren't tried.", "definitions": "The substitution energy is that of exchanging a host atom for the guest, with both elements as reservoirs. It and the binding count from any lower state to which the host relaxed once its atom was put back (host_settled_by_eV). A vacancy's formation energy is against its own element too. The binding is positive where the guest makes the vacancy cheaper to form. The barrier is the path's top over its start. The activation over the host's own atom is the guest's barrier, less that atom's on the same hop and less the binding. An element's reference is its crystal, relaxed in each functional: body-centred cubic Na; body-centred cubic W. A rate is (kT/h) exp(−barrier/kT), with that prefactor assumed, for a guest that is already at the start. It ignores the hop back, and so is no rate of diffusion. Neighbours lie within 0.45 Å of the sum of the two covalent radii. Charges and volumes are Bader's, and are null where the program warned of unstable basins at or beside the guest, and for Be, whose charges proved erratic. Moments are Hirshfeld's, and in a host that is otherwise no magnet a small one on the cell alone may be an artefact. atoms_near lists those within 3.6 Å of the guest, by their x, y and z from it in Å. band is at the one k-point, and gives each image's distance of the guest from its start in Å, and its energy in eV. Of the other bands, an unfinished one was usually stopped as too high, so its top is no saddle, and one to no well ends under 0.05 eV below its top. band's_warnings are the program's own codes. estimated_change_at_a_relaxed_volume_eV comes from the pressures and the bulk modulus, and isn't included in any value.", "lab_check": "This sort of host hasn't been checked. In metallic glasses, changes between guests in the main method's mean activation over the host's own atom missed those in measured activation energies of diffusion by 105% of their size.", "known_errors": "Sites differ, and one guest's barriers in one host scatter by a median 60% of their mean. A missed path leaves a barrier too high. Twice as many bowed paths from another seed moved 48 barriers by a mean of 0.000 eV (0.0% of their mean size). Going from the one k-point to the mesh moved 1309 barriers of voids and vacancies by a mean of 0.05 eV (5% of their mean size), and a 3×3×3 mesh then moved 16 voids' barriers by a mean of 0.02 eV (1% of their mean size). VASP's r²SCAN, on the same structures, differed from 23 barriers by a mean of 0.005 eV (0.5% of their mean size). The test of a top's order left 13 voids' barriers unchanged, 12 of them in metallic glasses. Three more, in trial cells of nitrides, gave no comparison, as the repeat found a lower start. No larger cell was tried.", "the_host": {"cells": "3 periodic cells with no surface, chosen from four or five for a low energy and no strong Bragg peak, though so small a cell can be partly ordered or demixed. Learned potentials quenched them from the melt (NEP89, under 1 GPa, at about 10 and 200 K/ps; PET-MAD-S 1.6 at about 400 K/ps), with springs to keep hot anions from pairing. The learned PET-MAD-S 1.6 annealed each briefly and kept whichever of 630 or more local disturbances, swaps of unlike atoms among them, lowered it, and r²SCAN relaxed it to about zero stress. Such a glass can still settle further, and a deposited film can be more porous, less pure or crystalline.", "atoms_in_a_cell": {"B": 22, "N": 18, "W": 70}, "in_r²SCAN_without_spin": {"density_g_cm3": 16.06, "one_cell's_rough_bulk_modulus_GPa": 290, "states_at_the_Fermi_level_per_eV_and_atom": 0.43, "mean_Bader_charges_e": {"B": -0.95, "N": -1.54, "W": 0.7}}}, "over_the_hops": {"on_W_sites": {"substitution_energy_eV": {"count": 4, "mean": {"r²SCAN": 2.47, "PBEsol": 2.77, "RPBE": 2.65}, "r²SCAN's_range": [1.72, 3.9], "r²SCAN's_standard_error": 0.51, "methods'_agreement_beyond_0.05_eV": {"on_each_member's_sign": {"agree": 4, "disagree": 0}, "on_each_pair's_order": {"agree": 5, "disagree": 0, "too_close_to_tell": 1}}}, "binding_to_the_vacancy_eV": {"count": 2, "mean": {"r²SCAN": 0.77, "PBEsol": 0.76, "RPBE": 0.8}, "r²SCAN's_range": [0.55, 0.98], "r²SCAN's_standard_error": 0.21, "methods'_agreement_beyond_0.05_eV": {"on_each_member's_sign": {"agree": 2, "disagree": 0}, "on_each_pair's_order": {"agree": 1, "disagree": 0}}}, "barrier_eV": null, "activation_over_the_host's_own_atom_eV": null}}, "hops": [{"hop": 1, "cell": 2, "between_sites_of": "W", "no_barrier": "From both sites the guest relaxed to within 1 Å of one place, so it makes no hop between them.", "substitution_energy_eV": {"r²SCAN": 1.72, "PBEsol": 2.08, "RPBE": 1.96}, "binding_to_the_vacancy_eV": {"r²SCAN": 0.98, "PBEsol": 0.93, "RPBE": 0.99}, "barrier_of_the_host's_own_atom_eV": {"r²SCAN": 1.01, "PBEsol": 0.71, "RPBE": 0.78}, "vacancy's_formation_energy_with_no_guest_eV": {"r²SCAN": 1.49, "PBEsol": 1.82, "RPBE": 1.51}, "in_r²SCAN": {"with_no_vacancy": {"distance_from_the_site_Å": 0.4, "neighbours": {"B": {"count": 2, "shortest_Å": 2.39, "mean_Å": 2.47}, "N": {"count": 2, "shortest_Å": 2.12, "mean_Å": 2.3}, "W": {"count": 13, "shortest_Å": 2.67, "mean_Å": 3.18}}, "charge_e": 0.78, "volume_Å³": 6.4, "moment_μB": 0.0}, "at_the_start": {"neighbours": {"B": {"count": 2, "shortest_Å": 2.41, "mean_Å": 2.45}, "N": {"count": 3, "shortest_Å": 2.32, "mean_Å": 2.5}, "W": {"count": 9, "shortest_Å": 2.68, "mean_Å": 3.09}}, "charge_e": 0.79, "volume_Å³": 6.8, "moment_μB": 0.0, "atoms_near": "N 2.01 -0.96 -0.64; B -0.45 2.29 -0.58; B -1.88 0.17 1.63; N -1.12 -0.71 -2.11; W 1.08 -0.40 -2.42; N 0.26 -2.68 0.15; W 1.67 -1.82 1.38; W -0.71 2.25 1.60; W -0.02 -0.06 2.98; W -1.42 -2.30 1.29; W -0.99 1.45 -2.57; B 2.27 0.10 2.27; W -2.70 -1.66 -1.06; W -2.74 1.91 0.08; B 2.44 2.04 -1.14"}}}, {"hop": 2, "cell": 2, "between_sites_of": "W", "no_barrier": "From both sites the guest relaxed to within 1 Å of one place, so it makes no hop between them.", "no_binding": "The guest's places with and without the vacancy are 2.3 Å apart, so the difference between two sites would count as binding.", "doubts": ["At the start, the guest lies over 1 Å from its place in the hop of the host's own atom."], "substitution_energy_eV": {"r²SCAN": 2.52, "PBEsol": 2.81, "RPBE": 2.69}, "barrier_of_the_host's_own_atom_eV": {"r²SCAN": 1.18, "PBEsol": 1.02, "RPBE": 1.04}, "vacancy's_formation_energy_with_no_guest_eV": {"r²SCAN": 1.67, "PBEsol": 1.92, "RPBE": 1.61}, "in_r²SCAN": {"with_no_vacancy": {"distance_from_the_site_Å": 0.1, "neighbours": {"B": {"count": 3, "shortest_Å": 2.47, "mean_Å": 2.56}, "N": {"count": 1, "shortest_Å": 2.17, "mean_Å": 2.17}, "W": {"count": 11, "shortest_Å": 2.7, "mean_Å": 2.94}}, "charge_e": 0.75, "volume_Å³": 6.0, "moment_μB": 0.0}, "at_the_start": {"neighbours": {"B": {"count": 2, "shortest_Å": 2.33, "mean_Å": 2.47}, "N": {"count": 1, "shortest_Å": 2.44, "mean_Å": 2.44}, "W": {"count": 10, "shortest_Å": 2.79, "mean_Å": 3.1}}, "charge_e": 0.77, "volume_Å³": 7.2, "moment_μB": 0.0, "atoms_near": "B -0.60 1.83 1.30; N 1.88 0.21 1.55; B -1.11 -1.82 -1.51; W 2.49 -1.19 0.35; W -2.66 -0.88 -0.04; N 0.58 0.40 -2.83; W 1.94 1.37 -1.73; W 1.37 -1.51 -2.18; W -2.46 1.82 0.14; W 0.27 3.12 -0.15; W 0.42 -3.09 -0.44; W -1.74 0.56 2.60; N 0.03 -2.84 1.51; W 1.08 1.70 2.64"}}}, {"hop": 3, "cell": 3, "between_sites_of": "W", "no_barrier": "From both sites the guest relaxed to within 1 Å of one place, so it makes no hop between them.", "substitution_energy_eV": {"r²SCAN": 1.76, "PBEsol": 2.15, "RPBE": 1.96}, "binding_to_the_vacancy_eV": {"r²SCAN": 0.55, "PBEsol": 0.6, "RPBE": 0.61}, "barrier_of_the_host's_own_atom_eV": {"r²SCAN": 0.77, "PBEsol": 0.74, "RPBE": 0.65}, "vacancy's_formation_energy_with_no_guest_eV": {"r²SCAN": 1.85, "PBEsol": 2.05, "RPBE": 1.83}, "in_r²SCAN": {"with_no_vacancy": {"distance_from_the_site_Å": 0.1, "neighbours": {"B": {"count": 1, "shortest_Å": 2.66, "mean_Å": 2.66}, "N": {"count": 2, "shortest_Å": 2.2, "mean_Å": 2.21}, "W": {"count": 12, "shortest_Å": 2.73, "mean_Å": 3.06}}, "charge_e": 0.77, "volume_Å³": 6.5, "moment_μB": 0.0}, "at_the_start": {"neighbours": {"B": {"count": 1, "shortest_Å": 2.83, "mean_Å": 2.83}, "N": {"count": 2, "shortest_Å": 2.2, "mean_Å": 2.31}, "W": {"count": 11, "shortest_Å": 2.68, "mean_Å": 3.06}}, "charge_e": 0.77, "volume_Å³": 7.0, "moment_μB": 0.0, "atoms_near": "N -0.70 1.92 -0.79; N 1.73 0.82 -1.50; W -0.15 -2.66 0.21; B 1.42 -2.07 -1.30; W 0.72 2.60 1.08; W 2.25 -1.73 0.92; W -2.16 0.80 -1.91; W -1.95 2.19 0.72; W 0.86 -0.51 -2.87; W 2.93 0.93 0.28; W -0.14 -1.54 2.69; W 0.37 2.07 -2.50; W -2.58 -1.88 -0.76; W -0.37 1.08 3.09"}}}, {"hop": 4, "cell": 3, "between_sites_of": "W", "no_barrier": "From both sites the guest relaxed to within 1 Å of one place, so it makes no hop between them.", "no_binding": "The guest's places with and without the vacancy are 1.1 Å apart, so the difference between two sites might count as binding.", "substitution_energy_eV": {"r²SCAN": 3.9, "PBEsol": 4.03, "RPBE": 3.99}, "barrier_of_the_host's_own_atom_eV": {"r²SCAN": 0.58, "PBEsol": 0.49, "RPBE": 0.55}, "vacancy's_formation_energy_with_no_guest_eV": {"r²SCAN": 2.36, "PBEsol": 2.52, "RPBE": 2.25}, "in_r²SCAN": {"with_no_vacancy": {"distance_from_the_site_Å": 0.2, "neighbours": {"B": {"count": 4, "shortest_Å": 2.25, "mean_Å": 2.31}, "W": {"count": 9, "shortest_Å": 2.66, "mean_Å": 2.96}}, "charge_e": 0.73, "volume_Å³": 6.0, "moment_μB": 0.0}, "at_the_start": {"neighbours": {"B": {"count": 4, "shortest_Å": 2.26, "mean_Å": 2.51}, "W": {"count": 9, "shortest_Å": 2.77, "mean_Å": 3.19}}, "charge_e": 0.77, "volume_Å³": 7.1, "moment_μB": 0.0, "atoms_near": "B -1.94 -1.13 -0.23; B 0.88 2.35 0.07; B 0.40 -0.07 2.60; B 1.96 -0.66 1.63; W 0.76 -1.80 -1.96; W 2.68 0.50 -0.62; W -1.09 2.34 1.20; W 1.93 1.67 1.81; B 0.18 -3.02 1.01; W -3.09 0.84 -0.44; W -1.55 -1.90 2.12; N -2.70 1.16 1.52; W -0.63 3.21 -1.23; W 2.45 -2.53 0.28"}}}], "run_times": ["r²SCAN relaxations and elastic bands in our DFT code, for a hop into a vacancy, 4 runs (109 atoms): 33 to 39 s each on one H200.", "searches for lower electronic states, and single points in r²SCAN, PBEsol and RPBE, in our DFT code, 7 runs (109 to 110 atoms): 34 to 102 s each on one H200.", "a search for paths on the learned potential PET-MAD-S 1.6, 4 runs (109 atoms): 49 to 93 s each on 4 vCPUs (AMD EPYC).", "r²SCAN relaxations and elastic bands in our DFT code, for a hop into a vacancy, 4 runs (109 atoms): 16 to 20 s each on one H100.", "searches for lower electronic states, and single points in r²SCAN, PBEsol and RPBE, in our DFT code, 8 runs (109 to 110 atoms): 30 to 39 s each on one H100.", "r²SCAN relaxations in our DFT code, of a guest on the host's site, 4 runs (110 atoms): 114 to 196 s each on 8 vCPUs (AMD EPYC 9755).", "r²SCAN relaxation of an element's crystal in our DFT code, 2 runs (1 atoms): 8 to 9 s each on 8 vCPUs (AMD EPYC).", "PBEsol relaxation of an element's crystal in our DFT code, 2 runs (1 atoms): 6 to 7 s each on 8 vCPUs (AMD EPYC).", "RPBE relaxation of an element's crystal in our DFT code, 2 runs (1 atoms): 7 to 8 s each on 8 vCPUs (AMD EPYC)."]}